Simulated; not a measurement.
{"formula": "NaLa(CO3)2", "space_group": "Pmc2_1", "property": "effective masses", "method": {"name": "r²SCAN without spin–orbit coupling or phonons, as the bare bands' conductivity masses, averaged over each edge's carriers at 300 K", "program": "The DFT code and BoltzTraP2 26.3.1"}, "notes": ["A carrier's mass is the harmonic mean over directions.", "The distance to the next band is the least at one k-point, among the states within 0.1 eV of the edge.", "A density-of-states mass gives the effective density of states at 300 K, and can lie under the conductivity mass where a band isn't parabolic.", "Coordinates of k are in the reciprocal axes of the conventional cell.", "The remaining notes are on the crystal's structure and ground state.", "The gap in r²SCAN is typically 20 to 30% too narrow, by our tests."], "caution": "Some of these results are doubtful; see the notes after them.", "values": {"electron_mass_mₑ": 8.5, "electron_masses_by_direction_mₑ": {"along c": 5.4, "along a": 7.2, "along b": 38}, "electron_density_of_states_mass_mₑ": 7.6, "effective_density_of_conduction_states_at_300_K_per_cm3": 5.3e+20, "conduction_bottom_at": "Γ", "distance_to_the_next_conduction_band_eV": 0.03, "hole_mass_mₑ": 3.7, "hole_masses_by_direction_mₑ": {"along a": 1.7, "along b": 8.3, "along c": 11}, "hole_density_of_states_mass_mₑ": 4.3, "effective_density_of_valence_states_at_300_K_per_cm3": 2.2e+20, "valence_top_at": "zone-boundary point k = (0, 0.5, 0)", "distance_to_the_next_valence_band_eV": 0.0}, "structure": {"cell": {"a": 5.171, "b": 6.439, "c": 7.188}, "sites": [["Na", "2a", 0, 0.0231, 0], ["La", "2b", 0.5, 0.365, 0.2986], ["C", "2a", 0, 0.4675, 0.969], ["C", "2b", 0.5, 0.0863, 0.7161], ["O", "2a", 0, 0.3557, 0.3866], ["O", "2b", 0.5, 0.2673, 0.6385], ["O", "4c", 0.2174, 0.3788, 0.0049], ["O", "4c", 0.288, 0.0081, 0.2527]], "relaxed_in": "r²SCAN", "starting_structure": "a calculated one from the Materials Project"}, "ground_state": {"method": "r²SCAN", "program": "dft", "energy_above_hull_meV_per_atom": 0, "magnetic_order": "none"}, "notes_on_the_results": {"on_the_method": {"known_error": "We have no test on bands as narrow as its electrons' and holes', whose masses depend strongly on the functional, and whose real carriers often hop as small polarons."}}, "run_times": {"this_property": ["r²SCAN single point with band energies, 5 runs (20 atoms, 48 k-points): from 9 s (bands at 54 k-points) to 25 s (bands at 320 k-points) on 16 vCPUs (AMD EPYC), summing to 77 s.", "BoltzTraP2, band interpolation and Boltzmann transport (20 atoms, 17 bands, 246 irreducible k-points): 8 s on 4 vCPUs (AMD EPYC).", "Together these used 21 vCPU-minutes."]}}